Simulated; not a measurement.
{"formula": "YVO2(SeO3)2", "space_group": "Aem2", "property": "band gap under pressure", "method": {"name": "r²SCAN, from cells of slightly less and more volume with the shape and atoms relaxed, at 0 K", "program": "dft", "known_error": "In our tests of r²SCAN on nine mostly stiff crystals without moments, the gap's dE/d ln V was on average 1.0 eV from the measured one and its dE/dP 7 meV per GPa, though a soft crystal's error per GPa can be many times that."}, "notes": ["The remaining notes are on the crystal's structure and ground state.", "The gap in r²SCAN is typically 20 to 30% too narrow, by our tests."], "caution": "Some of these results are doubtful; see the notes after them.", "structure": {"cell": {"a": 10.58, "b": 7.255, "c": 8.055}, "sites": [["Y", "4a", 0, 0, 0], ["V", "4b", 0.5, 0, 0.0095], ["Se", "4c", 0.2021, 0.25, 0.311], ["Se", "4c", 0.2738, 0.25, 0.8523], ["O", "4b", 0.5, 0, 0.2079], ["O", "4c", 0.1229, 0.25, 0.9269], ["O", "4c", 0.1375, 0.25, 0.5093], ["O", "4c", 0.4664, 0.25, 0.4711], ["O", "8d", 0.1122, 0.0697, 0.2433], ["O", "8d", 0.3242, 0.0626, 0.9665]], "relaxed_in": "r²SCAN", "starting_structure": "a measured one from the Crystallography Open Database"}, "values": {"gap_slope_with_pressure_meV_per_GPa": -14.8, "gap_slope_with_log_volume_eV": 0.8, "least_direct_gap_slope_with_log_volume_eV": 0.67, "hydrostatic_bulk_modulus_GPa": 54.0}, "ground_state": {"method": "r²SCAN", "program": "dft", "energy_above_hull_meV_per_atom": 14, "band_gap_eV": 1.47, "magnetic_order": "none"}, "notes_on_the_results": {"notes": ["With 2% less and more volume (steps of 0.02 in ln V), and the shape and atoms relaxed, the pressure changes by +1.14 and −1.02 GPa, which is a bulk modulus of 54.0 GPa. Each 1% of volume changes a by 0.47%, b by 0.03% and c by 0.50%.", "The r²SCAN gap changes by −16 meV when squeezed and by +16 meV when stretched, so dE/d ln V is 0.80 eV and dE/dP is −14.8 meV per GPa.", "The least direct gap changes by −13 meV when squeezed and by +14 meV when stretched, so its dE/d ln V is 0.67 eV and its dE/dP is −12.5 meV per GPa.", "A small strain leads to a lower energy, so the structure may be unstable, and these results are for it with its symmetry kept.", "A slope of under 1 eV in the volume is within the method's error, so even its sign is unsure."]}, "run_times": {"this_property": ["r²SCAN relaxation in a fixed cell, 8 runs (24 atoms, 144 k-points): from 29 s (2 steps) to 68 s (6 steps) on 16 vCPUs (AMD EPYC), summing to 6.3 min.", "r²SCAN single point with band energies (24 atoms, 48 k-points, bands at 20 k-points): 39 s on 4 vCPUs (AMD EPYC).", "r²SCAN single point with band energies, 2 runs (24 atoms, 48 k-points, bands at 46 k-points): 16 to 17 s each on 16 vCPUs (AMD EPYC).", "Together these used 1.9 vCPU-hours."]}}